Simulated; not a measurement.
{"series": "Capture at the levels of Zr_Si–Li_i in α-quartz SiO₂", "what_changes": "the charge", "about": "These values are gathered from the members' own records, and the series may have further members that aren't given here. A pair of members is compared in the methods that have both. The methods disagree on it if two put it in opposite orders, each by more than any stated margin, and it's otherwise too close to tell if one is within that margin. Signs are counted likewise. A percentage is null where the mean size is within the margin. Agreement between methods doesn't show that they're right.", "quantities": [{"quantity": "the level above the valence band, in eV", "methods_and_checks": ["DFT, in supercells of 120 to 224 sites, with the screened hybrid HSE06, r²SCAN with 1/ε∞ of exact exchange (DD-r²SCAN), the middle-range hybrid HISS and plain r²SCAN. Each has its own band edges and its own curves, along the line between the two charges' minima. A small v is a vacancy. HSE06's levels passed their lab check, missing 55 measured ones, mostly in Si, Ge and GaN, by 0.13 eV on average (10% of the gap), while HISS's and r²SCAN's failed it. HSE06's differences within a host missed by 0.14 eV, nearly their own mean size, its only three in oxides were about 0.4 eV too shallow, and no gate oxide or silicon nitride was checked."], "members": [{"member": "(+1/0)", "note": "Its own record has further notes.", "HSE06": 6.16, "DD-r²SCAN": 7.7, "HISS": 6.8, "r²SCAN": 5.27}, {"member": "(0/-1)", "note": "Its own record has further notes.", "HSE06": 6.33, "DD-r²SCAN": 8.47, "HISS": 7.3, "r²SCAN": 5.44}], "agreement": {"margin": 0.03, "all methods": {"on_each_member's_sign": {"agree": 2, "disagree": 0}, "on_each_pair's_order": {"disagree": 0}}, "DD-r²SCAN against HSE06": {"on_each_member's_sign": {"agree": 2, "disagree": 0}, "on_each_pair's_order": {"disagree": 0}, "mean_difference": 1.84, "mean_absolute_difference_as_percent_of_the_mean_size": 29.5, "mean_absolute_difference_in_changes_between_members_as_percent_of_their_mean_size": 352.9}, "HISS against HSE06": {"on_each_member's_sign": {"agree": 2, "disagree": 0}, "on_each_pair's_order": {"disagree": 0}, "mean_difference": 0.805, "mean_absolute_difference_as_percent_of_the_mean_size": 12.9, "mean_absolute_difference_in_changes_between_members_as_percent_of_their_mean_size": 194.1}, "r²SCAN against HSE06": {"on_each_member's_sign": {"agree": 2, "disagree": 0}, "on_each_pair's_order": {"disagree": 0}, "mean_difference": -0.89, "mean_absolute_difference_as_percent_of_the_mean_size": 14.3, "mean_absolute_difference_in_changes_between_members_as_percent_of_their_mean_size": 0.0}}}, {"quantity": "the mean of the two charges' relaxation energies, in eV", "methods_and_checks": ["DFT, in supercells of 120 to 224 sites, with the screened hybrid HSE06, r²SCAN with 1/ε∞ of exact exchange (DD-r²SCAN), the middle-range hybrid HISS and plain r²SCAN. Each has its own band edges and its own curves, along the line between the two charges' minima. A small v is a vacancy. These missed their lab check: 20 in HSE06, mostly in GaN, were too large by 0.17 eV on average (53% of their mean), as an offset and not a factor, though changes within a host were good to 28%."], "members": [{"member": "(+1/0)", "note": "Its own record has further notes. r²SCAN's rests on an extended curve.", "HSE06": 1.25, "DD-r²SCAN": 1.38, "HISS": 1.33, "r²SCAN": 1.21}, {"member": "(0/-1)", "note": "Its own record has further notes. In r²SCAN the relaxation energy of Zr_Si–Li_i(-1) is from a calculated point that the curves leave out, where the carrier has partly spread.", "HSE06": 3.03, "DD-r²SCAN": 3.31, "HISS": 3.28, "r²SCAN": 2.78}], "agreement": {"margin": 0.03, "all methods": {"on_each_member's_sign": {"agree": 2, "disagree": 0}, "on_each_pair's_order": {"disagree": 0}}, "DD-r²SCAN against HSE06": {"on_each_member's_sign": {"agree": 2, "disagree": 0}, "on_each_pair's_order": {"disagree": 0}, "mean_difference": 0.205, "mean_absolute_difference_as_percent_of_the_mean_size": 9.6, "mean_absolute_difference_in_changes_between_members_as_percent_of_their_mean_size": 8.4}, "HISS against HSE06": {"on_each_member's_sign": {"agree": 2, "disagree": 0}, "on_each_pair's_order": {"disagree": 0}, "mean_difference": 0.165, "mean_absolute_difference_as_percent_of_the_mean_size": 7.7, "mean_absolute_difference_in_changes_between_members_as_percent_of_their_mean_size": 9.6}, "r²SCAN against HSE06": {"on_each_member's_sign": {"agree": 2, "disagree": 0}, "on_each_pair's_order": {"disagree": 0}, "mean_difference": -0.145, "mean_absolute_difference_as_percent_of_the_mean_size": 6.8, "mean_absolute_difference_in_changes_between_members_as_percent_of_their_mean_size": 11.8}}}, {"quantity": "the classical barrier to capturing an electron, in eV, where the level is in the gap and the curves give one under 2.5", "methods_and_checks": ["DFT, in supercells of 120 to 224 sites, with the screened hybrid HSE06, r²SCAN with 1/ε∞ of exact exchange (DD-r²SCAN), the middle-range hybrid HISS and plain r²SCAN. Each has its own band edges and its own curves, along the line between the two charges' minima. A small v is a vacancy. These missed their lab check: half of 16 in HSE06 were 0.12 to 2.3 eV where the measured activation energy is under 0.09, so a high one doesn't show that the real capture is slow."], "members": [{"member": "(+1/0)", "note": "Its own record has further notes. HSE06's, DD-r²SCAN's, HISS's and r²SCAN's rest on an extended curve.", "HSE06": 0.05, "r²SCAN": 0.01}, {"member": "(0/-1)", "note": "Its own record has further notes. r²SCAN's rests on an extended curve."}]}]}